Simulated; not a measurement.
{"title": "On β-ZrF₄(100), one Zr atom takes 1 OH in exchange for the surface's halide", "sort": "ligand exchange", "process": "A model of a step in thermal atomic layer etching. Materials and reagents are varied systematically, so this pair needn't be a known or workable etch.", "surface": "β-ZrF₄(100). The reacting atom is one of the top Zr atoms, chosen for its low coordination. It starts with 6 F as neighbours, of which 1 F is terminal.", "notation": "Each energy is that of its equation's right side less the left, so it's negative where energy is released. What isn't in square brackets is a gas.", "series": [{"series": "On fluorides and fluorinated surfaces, a metal atom takes 1 OH in exchange for the surface's halide", "what_changes": "the surface", "here": "β-ZrF₄(100)"}, {"series": "On β-ZrF₄(100), one Zr atom takes 1 of an anionic ligand in exchange for the surface's halide", "what_changes": "the ligand", "here": "OH"}, {"series": "On β-ZrF₄(100), one Zr atom takes one OH after another", "what_changes": "their number", "here": 1}], "method": {"slab": "The slab was cut from the crystal, at r²SCAN+rVV10's lattice, as a stoichiometric and nonpolar one whose ending the learned potential PET-MAD chose. Both its sides were relaxed in r²SCAN+rVV10 before its lowest atoms were held. For this record DFT relaxed all but the 54 held atoms of the slab's 160 (Zr₃₂F₁₂₈), in a periodic cell of 12.59 by 12.59 Å at 75° (1.54 nm²) that is 32.5 Å high.", "dft": "Plane-wave PAW DFT in our DFT code, with a cutoff of 570 eV (around which the plane waves fade out), the Γ point alone, Gaussian smearing of 0.02 eV and a dipole correction. Each gas is one molecule in a box, at the same cutoff. Structures were converged on r²SCAN+rVV10's own forces, to 0.03 eV/Å unless a doubt says otherwise, by our optimiser, in which a learned potential only chooses the next point. Each energy is then a single point with a search for lower electronic states, magnetic ones included. The values in HSE06-D3(BJ), rev-vdW-DF2, RPBE and ωB97M-V are such single points on r²SCAN+rVV10's structures, and not those methods' own minima or saddles. RPBE has no dispersion term, so can put a state that dispersion binds, as it does a large adsorbed molecule, far too high.", "search": "Each changed surface was searched with the potential PET-MAD-S 1.6, learned from r²SCAN without spin, with D3(BJ) added, in 144 to 480 relaxations from random starts, short hot dynamics, ligands placed anew and hops of anions. Only forms in which every ligand is whole and bonded to the reacting atom, and no other metal atom has moved by over 1.6 Å, were counted. Those counts include a deeper search, from new starts and with more moves of anions, for the surface without its Zr atom and 4 F. The vacancy was also searched without the limit on moves, which gained 0.1 eV at most. Molecules' shapes and spins were searched with the learned potential OrbMol-v2. DFT relaxed the lowest one or few of each, and its own lowest is given. A lower form may exist.", "crystal": "The bulk crystal is ZrF₄ in the space group C2/c, relaxed in r²SCAN+rVV10, with a 3×3×4 mesh of k-points."}, "known_errors": ["This sort missed our check against the temperatures at which chlorosilanes and TiCl₄ begin to etch fluoride powders, which tests only an order. Over 17 cases, the energy of an atom's whole removal from one flat face in r²SCAN+rVV10 put 28 of 38 like pairs (74%) in the measured order, where the mark was 75% and chance gives 50%. Those cases rest on seven slabs, and no other ligand or sort of surface was tested.", "A search with twice the effort and another seed led DFT to a form of one of the changed surfaces over 0.1 eV lower in 11 of 46 repeated cases (by up to 1.33 eV). Those repeats were made without any deeper search. On halides, slabs with 1.5 to 2.1 times the atoms changed 12 cases' energies by 0.076 eV on average (2.1% of their mean size), and by at most 0.22. VASP, on the same structures and where it found the same total moments, changed 26 cases' energies by 0.035 eV on average (1.3% of their mean size), and by at most 0.18. A finer k-mesh changed 24 cases' energies by 0.007 eV on average (0.2% of their mean size), and by at most 0.08.", "With two or more ligands on the atom, one search alone can miss a far lower form. ", "Molecules and crystals passed our check of the changes between like cases, against measured or tabulated enthalpies, which include the vibrations that these energies lack. r²SCAN+rVV10's mean errors, with their shares of the enthalpies' mean size, were 0.17 eV (5%) for 19 sublimations of halides, 0.10 eV (9%) for 13 gaseous dimers and adducts, 0.31 eV (33%) for 9 gas reactions that each exchange two to four F for Cl (half of it from InF₃ alone) and 0.33 eV (35%) for 4 reactions that form gaseous acetylacetonates. In the first two groups its values mostly lie above the enthalpies. On r²SCAN+rVV10's structures the four shares were 4, 8, 50 and 52% in HSE06-D3(BJ); 11, 10, 39 and 46% in rev-vdW-DF2; 43, 42, 41 and 53% in RPBE; 4, 5, 35 and 24% in ωB97M-V.", "Energies are electronic ones, extrapolated to no smearing, with no zero-point, thermal or entropy terms and no spin–orbit coupling. They hold for this slab and coverage, and the slab's size wasn't varied for this case.", "These are differences between minima. No barrier was calculated, nor any decomposition of the ligands, and each gas is the one written molecule, though some would condense or form larger ones."], "values": [{"quantity": "energy to take up the last ligand from its acid", "definition": "[the starting surface] + H₂O → [the surface with 1 OH on its Zr atom and 1 F fewer] + HF", "eV": {"r²SCAN+rVV10": 0.27, "HSE06-D3(BJ)": 0.22, "rev-vdW-DF2": 0.25, "RPBE": 0.34, "ωB97M-V": 0.25}, "agreement": "The 4 methods with dispersion agree on the sign, and span 0.05 eV, or 19% of r²SCAN+rVV10's value. RPBE, without dispersion, has the same sign as r²SCAN+rVV10."}, {"quantity": "energy for the atom to leave with its ligands", "definition": "[the surface with 1 OH on its Zr atom and 1 F fewer] → [the surface without its Zr atom and 4 F] + ZrF₃(OH)", "eV": {"r²SCAN+rVV10": 3.71, "HSE06-D3(BJ)": 3.36, "rev-vdW-DF2": 2.81, "RPBE": 0.87, "ωB97M-V": 3.71}, "agreement": "The 4 methods with dispersion agree on the sign, and span 0.90 eV, or 24% of r²SCAN+rVV10's value. RPBE, without dispersion, has the same sign as r²SCAN+rVV10."}, {"quantity": "energy for the atom to leave as its plain halide", "definition": "[the starting surface] → [the surface without its Zr atom and 4 F] + ZrF₄", "eV": {"r²SCAN+rVV10": 3.45, "HSE06-D3(BJ)": 3.1, "rev-vdW-DF2": 2.56, "RPBE": 0.65, "ωB97M-V": 3.49}, "agreement": "The 4 methods with dispersion agree on the sign, and span 0.93 eV, or 27% of r²SCAN+rVV10's value. RPBE, without dispersion, has the same sign as r²SCAN+rVV10."}, {"quantity": "energy of the whole removal from this site", "definition": "[the starting surface] + H₂O → [the surface without its Zr atom and 4 F] + ZrF₃(OH) + HF", "eV": {"r²SCAN+rVV10": 3.98, "HSE06-D3(BJ)": 3.58, "rev-vdW-DF2": 3.07, "RPBE": 1.21, "ωB97M-V": 3.97}, "agreement": "The 4 methods with dispersion agree on the sign, and span 0.91 eV, or 23% of r²SCAN+rVV10's value. RPBE, without dispersion, has the same sign as r²SCAN+rVV10."}, {"quantity": "energy of the whole removal from the bulk crystal", "definition": "[one Zr atom's share of the bulk crystal] + H₂O → ZrF₃(OH) + HF", "eV": {"r²SCAN+rVV10": 3.12, "HSE06-D3(BJ)": 2.76, "rev-vdW-DF2": 2.39, "RPBE": 0.94, "ωB97M-V": 3.1}, "agreement": "The 4 methods with dispersion agree on the sign, and span 0.73 eV, or 23% of r²SCAN+rVV10's value. RPBE, without dispersion, has the same sign as r²SCAN+rVV10."}], "states": {"about": "All of these are r²SCAN+rVV10's, unless a key names another method. An atom's number is its place in the cell, and a bonded neighbour is any atom within about 1.3 times the sum of the covalent radii. A slab's gap and edges are those of the whole thin slab at its k-points, surface states and underside included, so they aren't the material's own. Where a molecule has no bound empty level, its LUMO is a state of its box. The dipole is the whole cell's, and is positive where its positive end is on top. Numbers differ from state to state. Positions are those of the reacting atom, its ligands and their bonded neighbours, or of the atoms around a vacancy, with the vacuum along +z.", "each": [{"state": "the starting surface", "formula": "Zr₃₂F₁₂₈", "bonded_neighbours_Å": {"Zr25": "F143 1.87, F133 2.02, F110 2.03, F119 2.04, F124 2.05, F116 2.12"}, "bonds_that_tie_it_to_the_surface_Å": {"Zr25": [2.02, 2.03, 2.04, 2.05, 2.12]}, "bader_charges_e": {"Zr25": 2.88}, "gap_eV": {"r²SCAN+rVV10": 5.56, "HSE06-D3(BJ)": 7.06}, "band_edges_from_the_vacuum_eV": {"r²SCAN+rVV10": {"highest_filled": -10.82, "lowest_empty": -5.26}, "HSE06-D3(BJ)": {"highest_filled": -11.98, "lowest_empty": -4.92}}, "dipole_e_Å": 0.01, "positions_Å": "Zr25 15.18 11.83 17.91; F110 17.09 11.22 18.23; F116 15.98 12.85 16.23; F119 13.26 11.81 17.20; F124 15.23 10.32 16.52; F133 14.82 13.74 18.44; F143 14.66 11.03 19.52"}, {"state": "the surface with 1 OH on its Zr atom and 1 F fewer", "formula": "Zr₃₂HOF₁₂₇", "other_starts_relaxed_by_dft_lie_higher_by_eV": [0.02, 0.11, 0.12], "bonded_neighbours_Å": {"Zr25": "F142 1.88, F110 2.04, F119 2.04, F124 2.08, F116 2.10, O160 2.08"}, "bonds_that_tie_it_to_the_surface_Å": {"Zr25": [2.04, 2.04, 2.08, 2.1]}, "ligands'_bonds_to_metal_atoms_Å": ["OH: O160–Zr24 2.26, O160–Zr25 2.08"], "rise_from_its_starting_place_Å": 0.0, "bader_charges_e": {"Zr25": 2.86, "O160": -1.26, "sum over the ligands": -0.64}, "gap_eV": {"r²SCAN+rVV10": 5.1, "HSE06-D3(BJ)": 6.48}, "band_edges_from_the_vacuum_eV": {"r²SCAN+rVV10": {"highest_filled": -10.19, "lowest_empty": -5.09}, "HSE06-D3(BJ)": {"highest_filled": -11.23, "lowest_empty": -4.75}}, "dipole_e_Å": 0.15, "positions_Å": "Zr24 13.87 15.70 17.95; Zr25 15.19 11.84 17.91; F110 17.09 11.20 18.23; F116 15.96 12.87 16.25; F119 13.27 11.79 17.23; F124 15.23 10.31 16.51; F142 14.71 11.16 19.60; O160 14.89 13.79 18.59; H161 14.71 13.78 19.54"}, {"state": "H₂O", "formula": "H₂O", "bonded_neighbours_Å": {"H1": "O2 0.96"}, "bader_charges_e": {"H1": 0.57, "O2": -1.14}}, {"state": "HF", "formula": "HF", "bonded_neighbours_Å": {"H1": "F2 0.92"}, "bader_charges_e": {"H1": 0.72, "F2": -0.72}}, {"state": "the surface without its Zr atom and 4 F", "formula": "Zr₃₁F₁₂₄", "other_starts_relaxed_by_dft_lie_higher_by_eV": [0.0, 0.06, 0.11, 0.2], "bonded_neighbours_Å": {"F121": "Zr27 1.91", "F129": "Zr24 1.89", "F109": "Zr21 1.89", "Zr24": "F139 1.89, F129 1.89, F114 2.02, F115 2.12, F140 2.15, F120 2.17", "Zr21": "F109 1.89, F137 1.89, F138 2.05, F110 2.08, F112 2.13, F124 2.15", "Zr23": "F144 1.86, F111 2.04, F113 2.07, F116 2.07, F132 2.08, F123 2.09", "Zr26": "F89 2.03, F69 2.04, F120 2.05, F91 2.05, F67 2.09, F131 2.10, F128 2.11", "F116": "Zr23 2.07, Zr7 2.21"}, "gap_eV": {"r²SCAN+rVV10": 5.34, "HSE06-D3(BJ)": 6.87}, "dipole_e_Å": -0.05, "positions_Å": "Zr21 18.72 9.60 18.00; Zr23 11.12 11.19 16.97; Zr24 13.94 15.61 17.89; Zr26 16.74 14.57 15.05; F109 17.22 10.01 19.06; F116 12.07 10.85 15.17; F121 15.20 10.43 16.27; F129 13.27 13.93 18.42"}, {"state": "ZrF₃(OH)", "formula": "ZrHOF₃", "bonded_neighbours_Å": {"Zr1": "O5 1.91, F4 1.91, F3 1.91, F2 1.91"}, "bader_charges_e": {"Zr1": 2.74, "F2": -0.7, "F3": -0.7, "F4": -0.7, "O5": -1.26}, "homo_lumo_gap_eV": {"r²SCAN+rVV10": 7.45, "HSE06-D3(BJ)": 8.77}, "positions_Å": "Zr1 8.26 7.71 8.28; F2 9.33 6.33 7.52; F3 6.67 6.94 8.99; F4 9.23 8.54 9.70; O5 7.82 9.01 6.96; H6 7.62 9.66 6.29"}, {"state": "ZrF₄", "formula": "ZrF₄", "bonded_neighbours_Å": {"Zr1": "F5 1.90, F3 1.90, F2 1.90, F4 1.90"}, "bader_charges_e": {"Zr1": 2.75, "F5": -0.69}}]}, "run_times": ["r²SCAN+rVV10 relaxation in our DFT code, with the learned potential PET-MAD choosing the steps, 15 runs (155 to 161 atoms): 52 to 141 s each on 16 vCPUs (AMD EPYC, Intel Xeon).", "r²SCAN+rVV10 single point in our DFT code, with a search for lower electronic states, 15 runs (155 to 161 atoms): 105 to 379 s each on 16 vCPUs (AMD EPYC, AMD EPYC 9755).", "search for low forms with the learned potential PET-MAD and D3(BJ), 3 runs (155 to 161 atoms): 1,830 to 3,396 s each on 16 vCPUs (AMD EPYC, Intel Xeon).", "search for low forms with the learned potential PET-MAD and D3(BJ), 3 runs (155 to 160 atoms): 2,904 to 3,748 s each on 32 vCPUs (AMD EPYC).", "rev-vdW-DF2 single point in our DFT code, with a search for lower electronic states, 4 runs (155 to 161 atoms): 51 to 148 s each on 16 vCPUs (AMD EPYC, AMD EPYC 9755).", "RPBE single point in our DFT code, with a search for lower electronic states, 4 runs (155 to 161 atoms): 42 to 136 s each on 16 vCPUs (AMD EPYC, AMD EPYC 9755).", "HSE06-D3(BJ) single point in our DFT code, with a search for lower electronic states, 2 runs (155 to 160 atoms): 21 to 23 s each on one H200.", "ωB97M-V single point in our DFT code, with a search for lower electronic states (160 atoms): 59 s on one H200.", "HSE06-D3(BJ) single point in our DFT code, with a search for lower electronic states, 2 runs (155 to 161 atoms): 22 to 23 s each on one H100.", "ωB97M-V single point in our DFT code, with a search for lower electronic states, 3 runs (155 to 161 atoms): 62 to 72 s each on one H100.", "search for a molecule's low forms with the learned potential OrbMol-v2, 4 runs (2 to 6 atoms): 8 to 18 s each on 8 vCPUs (AMD EPYC, Intel Xeon).", "r²SCAN+rVV10 relaxation of a molecule in our DFT code, with the learned potential OrbMol-v2 choosing the steps, 4 runs (2 to 6 atoms): 12 to 52 s each on 16 vCPUs (AMD EPYC, Intel Xeon).", "r²SCAN+rVV10 single point of a molecule in our DFT code, with a search for lower electronic states, 4 runs (2 to 6 atoms): 32 to 71 s each on 8 vCPUs (AMD EPYC).", "rev-vdW-DF2 single point of a molecule in our DFT code, with a search for lower electronic states, 4 runs (2 to 6 atoms): 18 to 35 s each on 8 vCPUs (AMD EPYC).", "RPBE single point of a molecule in our DFT code, with a search for lower electronic states, 4 runs (2 to 6 atoms): 9 to 38 s each on 8 vCPUs (AMD EPYC, Intel Xeon).", "HSE06-D3(BJ) single point of a molecule in our DFT code, with a search for lower electronic states, 2 runs (2 to 3 atoms): 19 to 20 s each on 8 vCPUs (AMD EPYC).", "ωB97M-V single point of a molecule in our DFT code, with a search for lower electronic states, 2 runs (2 to 3 atoms): 66 s each on 8 vCPUs (AMD EPYC).", "HSE06-D3(BJ) single point of a molecule in our DFT code, with a search for lower electronic states (6 atoms): 9 s on one H100.", "ωB97M-V single point of a molecule in our DFT code, with a search for lower electronic states (6 atoms): 16 s on one H100.", "HSE06-D3(BJ) single point of a molecule in our DFT code, with a search for lower electronic states (5 atoms): 12 s on one H200.", "ωB97M-V single point of a molecule in our DFT code, with a search for lower electronic states (5 atoms): 14 s on one H200.", "r²SCAN+rVV10 single point of the bulk crystal in our DFT code, with a search for lower electronic states (30 atoms): 18 s on 16 vCPUs (AMD EPYC).", "rev-vdW-DF2 single point of the bulk crystal in our DFT code, with a search for lower electronic states (30 atoms): 11 s on 16 vCPUs (AMD EPYC).", "RPBE single point of the bulk crystal in our DFT code, with a search for lower electronic states (30 atoms): 10 s on 16 vCPUs (AMD EPYC).", "HSE06-D3(BJ) single point of the bulk crystal in our DFT code, with a search for lower electronic states (30 atoms): 23 s on one H200.", "ωB97M-V single point of the bulk crystal in our DFT code, with a search for lower electronic states (30 atoms): 36 s on one H200."]}